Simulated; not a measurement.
{"formula": "Na2ZnTi3O8", "space_group": "R3m", "property": "effective masses", "method": {"name": "r²SCAN without spin–orbit coupling or phonons, as the bare bands' conductivity masses, averaged over each edge's carriers at 300 K", "program": "The DFT code and BoltzTraP2 26.3.1", "known_error": "In our tests against HSE06 with spin–orbit coupling, r²SCAN's mean masses were 8% off for the electrons of 12 semiconductors and 13% off for the holes of nine, which were mostly too light."}, "notes": ["A carrier's mass is the harmonic mean over directions.", "The distance to the next band is the least at one k-point, among the states within 0.1 eV of the edge.", "Values are capped at 50 mₑ. A heavier mass is only rough, and the interpolation's noise can make it far too light.", "The remaining notes are on the crystal's structure and ground state.", "The gap in r²SCAN is typically 20 to 30% too narrow, by our tests."], "structure": {"cell": {"a": 5.987, "c": 16.641}, "sites": [["Na", "3a", 0, 0, 0], ["Na", "3a", 0, 0, 0.3649], ["Zn", "3a", 0, 0, 0.5708], ["Ti", "9b", 0.1685, 0.8315, 0.8308], ["O", "3a", 0, 0, 0.2295], ["O", "3a", 0, 0, 0.7729], ["O", "9b", 0.1522, 0.8478, 0.107], ["O", "9b", 0.1808, 0.8192, 0.5651]], "relaxed_in": "r²SCAN", "starting_structure": "a calculated one from the Alexandria database"}, "values": {"electron_mass_mₑ": 2.1, "electron_masses_by_direction_mₑ": {"in the ab plane": 1.5, "along c": 10}, "electron_density_of_states_mass_mₑ": 4.0, "effective_density_of_conduction_states_at_300_K_per_cm3": 2e+20, "conduction_bottom_at": "Γ", "distance_to_the_next_conduction_band_eV": 0.0, "hole_mass_mₑ": 1.9, "hole_masses_by_direction_mₑ": {"in the ab plane": 1.3, "along c": "over 50"}, "hole_density_of_states_mass_mₑ": 6.1, "effective_density_of_valence_states_at_300_K_per_cm3": 3.8e+20, "valence_top_at": "Γ", "distance_to_the_next_valence_band_eV": 0.0}, "ground_state": {"method": "r²SCAN", "program": "dft", "energy_above_hull_meV_per_atom": 56, "magnetic_order": "none"}, "notes_on_the_results": {"notes": ["Two bands meet at the conduction bottom, to within 5 meV.", "Holes, whose edge lies at Γ: 1.26 mₑ in the ab plane and 230 along c, with a harmonic mean of 1.88. Their density-of-states mass, with all bands and valleys, is 6.15 mₑ. Two bands meet at the edge, to within 5 meV."]}, "run_times": {"this_property": ["r²SCAN single point with band energies (14 atoms, 4×4×4 k-mesh, bands at 44 k-points): 27 s on 4 vCPUs (Intel Xeon).", "r²SCAN single point with band energies, 4 runs (14 atoms, 4×4×4 k-mesh): from 13 s (bands at 130 k-points) to 20 s (bands at 183 k-points) on 16 vCPUs, summing to 61 s.", "BoltzTraP2, band interpolation and Boltzmann transport (14 atoms, 5 bands, 333 irreducible k-points): 5 s on 4 vCPUs (AMD EPYC).", "Together these used 18 vCPU-minutes."]}}